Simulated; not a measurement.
{"formula": "Ag2Cd3P10", "space_group": "R3m", "property": "point defect", "of": {"defect": "S on P's site", "site": ["P", "9b", 0.1773, 0.8227, 0.2408]}, "method": {"name": "DD-RSH-CAM supercell at one k-point, with the atoms held where r²SCAN left them after a search in PBEsol, and corrected for its size", "program": "VASP 6.6.1, with our DFT code for the band gap and the permittivities, our DFT code for the step to the valence-band top, and pydefect 0.10.1 for the correction", "known_error": "Seventeen donors' levels were 0.19 eV from measured ones on average, but the six deeper than 0.1 eV were 0.4 off and the worst 1.7. Any check of this hybrid's levels against measurement, here or in the notes, used r²SCAN's step from the supercell's highest filled level to the valence-band top. None was repeated with the hybrid's own step, which is used here. That step is calculated in our DFT code, and is taken to be the same in VASP."}, "notes": ["Only the nearest neighbours are listed, so longer bonds may be left out.", "The remaining notes are on the crystal's structure and ground state.", "The gap in r²SCAN is typically 20 to 30% too narrow, by our tests."], "structure": {"cell": {"a": 7.642, "c": 18.471}, "sites": [["Ag", "3a", 0, 0, 0], ["Ag", "3a", 0, 0, 0.4004], ["Cd", "9b", 0.1288, 0.8712, 0.8713], ["P", "3a", 0, 0, 0.5343], ["P", "9b", 0.1598, 0.8402, 0.7293], ["P", "9b", 0.1773, 0.8227, 0.2408], ["P", "9b", 0.1782, 0.8218, 0.3592]], "relaxed_in": "r²SCAN", "starting_structure": "a guess, made by putting other elements into another crystal's structure, and relaxing or resizing it with learned potentials"}, "values": {"host_band_gap_eV": 1.47, "stable_charges": [1, -1], "further_charges_may_be_stable": true, "transition_levels": [{"charges": "+1/-1", "above_valence_band_eV": 1.18, "below_conduction_band_eV": 0.29}]}, "ground_state": {"method": "r²SCAN", "program": "our DFT code", "energy_above_hull_meV_per_atom": 0, "magnetic_order": "none"}, "notes_on_the_results": {"notes": ["Charges from +1 to −1 were calculated, in a supercell of 60 atoms whose images lie 10.8 Å apart. There, at one mean-value k-point, away from Γ, VASP relaxed 14 defect structures with PBEsol, and then, with r²SCAN, the best at each charge that the defect held. A relaxation stops, often at its first step in the second functional, once it is predicted to gain under 4 meV more in the first or 8 meV in the second, and that gain is counted. One that runs out of steps may have up to 50 meV left. The size correction (after Kumagai and Oba) uses a static permittivity of 12.7 to 12.9 by axis. Of three sites it is on the one that is lowest at a charge of +1, by 0.75 and 0.81 eV in PBEsol. Its other charges were started only there, and on another site its levels may differ. Of the four sites that P has, only three were calculated.", "VASP then ran DD-RSH-CAM on three of the defect's structures and on the perfect cell, with the atoms held. Those are the states that were stable in r²SCAN or might become so, and the hybrid hasn't tested any other charge. The valence-band top is the perfect cell's highest level, moved by DD-RSH-CAM's own step from its k-point to the true top, and the gap of 1.5 eV is DD-RSH-CAM's by our DFT code. The step from the perfect cell's highest filled level to the valence-band top is 0.26 eV, by two DD-RSH-CAM runs in our DFT code on r²SCAN's structures: the perfect supercell at its one k-point, and the crystal's own cell on a k-mesh. Having only one k-point shifts that level, usually downwards through the exact exchange, and counting the step from it cancels that error. DD-RSH-CAM's share of exact exchange falls from 100% at short range to 9% at long range, which is the inverse of the crystal's electronic permittivity, and is half way between at 0.4 Å.", "As the Fermi level rises through the gap, the defect's charge goes from +1 to −1. (+1/−1) lies 1.18 eV above the valence-band top and 0.29 eV below the conduction-band bottom. It takes more than one electron at once, but there the charge 0 lies 0.06 eV higher, so near that a negative U isn't shown.", "Counting from the valence-band top, the study from r²SCAN's energies, in HSE06's gap of 1.5 eV, has (+1/0) at 1.21 eV; (0/−1) at 1.23 eV. That puts (+1/0) 0.32 eV and (0/−1) 0.29 eV below HSE06's conduction-band bottom.", "At a charge of +1, it has 2 P at 2.18 Å and 2 Cd at 2.83 Å, where P had 2 P at 2.19 Å and 2 Cd at 2.63 Å. At a charge of −1, it has 1 P at 2.09 Å and 2 Cd at 2.66 Å, where P had 2 P at 2.19 Å and 2 Cd at 2.63 Å (of which 1 P is now 3.12 Å away), and lies 1.0 Å off the site."]}, "run_times": {"this_property": ["Our DFT code, r²SCAN DFPT permittivity and Born charges with their ground state (15 atoms, 4×4×4 k-mesh, further k-points of its own for the field's response): 2.1 min on 16 vCPUs (Intel Xeon).", "Our DFT code, RPA@r²SCAN dielectric matrix at one q-point with its ground state (15 atoms, 1 k-point, 1,299 empty bands, 150 eV screening cutoff): 19 s on 16 vCPUs (Intel Xeon).", "Our DFT code, DD-RSH-CAM single point (15 atoms, 4×4×4 k-mesh): 3.6 min on 16 vCPUs (Intel Xeon).", "Our DFT code, DD-RSH-CAM's screened stand-in single point with band energies (15 atoms, 4×4×4 k-mesh, bands at 1 k-point): 1.9 min on 16 vCPUs (Intel Xeon).", "Our DFT code, r²SCAN single point (15 atoms, 3×3×3 k-mesh): 4 s on 4 vCPUs (AMD EPYC).", "Our DFT code, HSE06 single point with band energies (15 atoms, 4×4×4 k-mesh, bands at 1 k-point): 99 s on 16 vCPUs (Intel Xeon).", "Our DFT code, r²SCAN single point with band energies (15 atoms, 4×4×4 k-mesh, bands at 4 k-points): 8 s on 4 vCPUs (AMD EPYC).", "Our DFT code, r²SCAN DFPT Γ-point phonons, permittivity and Born charges with their ground state (15 atoms, 4×4×4 k-mesh, further k-points of its own for the field's response): 64 s on 16 vCPUs (Intel Xeon).", "pydefect, finite-size charge corrections, 15 runs: 2 to 3 s each on 4 vCPUs, summing to 33 s.", "Our DFT code, DD-RSH-CAM single point of the perfect supercell for the step to the valence-band top (60 atoms, 1 k-point): 34 s on 16 vCPUs (Intel Xeon).", "Our DFT code, DD-RSH-CAM single point with band edges for the step to the valence-band top (15 atoms, 64 k-points): 59 s on 16 vCPUs (Intel Xeon).", "Its runs, timed or not, include those on the perfect crystal, and the semilocal search for the defect's structures."]}}